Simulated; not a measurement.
{"formula": "Ta6W5Ir", "space_group": "Immm", "property": "orbital make-up of the electronic states", "method": {"name": "r²SCAN, with Löwdin's projections of the states", "program": "our DFT code", "known_error": "In our tests on 61 crystals, our DFT code and VASP agreed within 0.05 eV on a centre and 1 point on a share nine times in ten, but another choice of orbitals often changes a share by 10 to 60% of itself, and typically moves a centre by 0.1 eV, or by 0.3 for an early metal's d and 0.7 for a metal's p."}, "notes": ["Our DFT code projects the states on free atoms' orbitals, made orthogonal by Löwdin's method, and our own script averages over energy, so counts and shares are approximate.", "A shell's centre is the mean energy of the middle 80% of its filled states, over all its element's atoms, and its marks are the means around their 10% and 90% points. Its count includes its share of the bonds, so a formally empty shell has one too.", "Energies are from the Fermi level, and states are counted down to −12 eV, or −17 for Ta 5d and W 5d. A shell may have gaps between its marks, so its centre is a mean and needn't be a level. Weight in a distant band can pull a mark far out, and the centre too.", "Densities of states are of both spins, and are converged to about 5%, except beside narrow peaks and in dips. Those at the Fermi level are averaged over about 0.1 eV, so beside a steep edge they take in its tail.", "The rest of the states lies in shells that aren't named, such as most elements' outer s, or in no orbital, as between the atoms. Most metals' empty p shells aren't projected on, so their neighbours' counts and shares take in part of that weight.", "These states are calculated without spin–orbit coupling, which would split Ir 5d, Ta 5d and W 5d."], "structure": {"cell": {"a": 4.555, "b": 6.431, "c": 13.642}, "sites": [["Ta", "4g", 0, 0.2482, 0], ["Ta", "8l", 0, 0.251, 0.3329], ["W", "2b", 0, 0.5, 0.5], ["W", "4i", 0, 0, 0.1664], ["W", "4j", 0.5, 0, 0.3343], ["Ir", "2c", 0.5, 0.5, 0]], "relaxed_in": "r²SCAN", "starting_structure": "a calculated one from the Alexandria database"}, "values": {"filled_shells": {"Ta 5d": {"electrons_per_atom": 4.0, "centre_eV": -2.51, "lower_mark_eV": -4.9, "upper_mark_eV": -0.8}, "W 5d": {"electrons_per_atom": 5.0, "centre_eV": -2.22, "lower_mark_eV": -4.5, "upper_mark_eV": -0.7}, "Ir 5d": {"electrons_per_atom": 7.8, "centre_eV": -3.82, "lower_mark_eV": -5.2, "upper_mark_eV": -1.8}}, "states_at_the_fermi_level_per_eV_per_atom": 0.43, "mean_states_per_eV_per_atom_in_ranges_from_the_fermi_level": {"−1.5 to 0 eV": 1.03, "−0.3 to 0 eV": 0.5, "0 to 0.3 eV": 0.38, "0 to 1.5 eV": 0.47}, "shares_at_the_fermi_level_percent": {"W 5d": 45, "Ta 5d": 31, "Ir 5d": 5, "the rest": 19}, "states_at_the_fermi_level_per_eV_per_atom_of_its_element": {"Ta 5d": 0.26, "W 5d": 0.46, "Ir 5d": 0.25}}, "ground_state": {"method": "r²SCAN", "program": "our DFT code", "energy_above_hull_meV_per_atom": 18, "magnetic_order": "none"}, "notes_on_the_results": {"notes": ["Within 1.5 eV of the Fermi level the density of states, per eV and atom and averaged over about 0.1 eV, is highest (1.48) at −1.15 eV. Within 1.5 eV of the Fermi level it is lowest (0.34) at +0.55 eV."]}, "run_times": {"this_property": ["Our DFT code, r²SCAN single point with density of states (12 atoms, 8×8×8 k-mesh, 15×15×15 k-mesh for the density of states): 59 s on 16 vCPUs (AMD EPYC)."]}}